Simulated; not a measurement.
{"formula": "C6H8NO3P", "space_group": "P2_1", "property": "orbital make-up of the electronic states", "method": {"name": "r²SCAN+rVV10, with Löwdin's projections of the states", "program": "our DFT code", "known_error": "In our tests on 61 crystals, our DFT code and VASP agreed within 0.05 eV on a centre and 1 point on a share nine times in ten, but another choice of orbitals often changes a share by 10 to 60% of itself, and typically moves a centre by 0.1 eV, or by 0.3 for an early metal's d and 0.7 for a metal's p."}, "notes": ["Our DFT code projects the states on free atoms' orbitals, made orthogonal by Löwdin's method, and our own script averages over energy, so counts and shares are approximate.", "A shell's centre is the mean energy of the middle 80% of its filled states, over all its element's atoms, and its marks are the means around their 10% and 90% points. Its count includes its share of the bonds, so a formally empty shell has one too.", "What a shell has below the lowest energy that is counted, as in the 2s bands of N, O and F, is left out, so its count can be short.", "Energies are from the valence-band top, and states are counted down to −12 eV. A shell may have gaps between its marks, so its centre is a mean and needn't be a level. Weight in a distant band can pull a mark far out, and the centre too.", "The shares of the highest filled and the lowest empty state are means over any states that are degenerate with them. Those within 0.3 eV can differ, since a flatter band nearby can outweigh that state.", "The rest of the states lies in shells that aren't named, such as most elements' outer s, or in no orbital, as between the atoms.", "The remaining notes are on the crystal's structure and ground state.", "In a crystal of molecules, the gap in r²SCAN+rVV10 was typically 35 to 45% narrower than by G₀W₀ in our tests."], "values": {"filled_shells": {"C 2p": {"electrons_per_atom": 2.9, "centre_eV": -4.12, "lower_mark_eV": -9.0, "upper_mark_eV": -0.5}, "H 1s": {"electrons_per_atom": 0.6, "centre_eV": -6.03, "lower_mark_eV": -9.2, "upper_mark_eV": -2.7}, "P 3p": {"electrons_per_atom": 1.3, "centre_eV": -5.16, "lower_mark_eV": -8.8, "upper_mark_eV": -2.8}, "O 2p": {"electrons_per_atom": 5.0, "centre_eV": -2.87, "lower_mark_eV": -7.0, "upper_mark_eV": -0.8}, "N 2p": {"electrons_per_atom": 4.0, "centre_eV": -6.77, "lower_mark_eV": -8.9, "upper_mark_eV": -2.7}}, "shares_within_0.3_eV_of_the_valence_band_top_percent": {"C 2p": 67, "O 2p": 28, "N 2p": 3, "H 1s": 1, "the rest": 1}, "shares_within_0.3_eV_of_the_conduction_band_bottom_percent": {"C 2p": 86, "P 3p": 2, "O 2p": 2, "H 1s": 2, "the rest": 7}, "shares_of_the_highest_filled_state_percent": {"C 2p": 66, "O 2p": 27, "N 2p": 6, "H 1s": 1, "the rest": 1}, "shares_of_the_lowest_empty_state_percent": {"C 2p": 85, "P 3p": 3, "O 2p": 2, "H 1s": 1, "the rest": 8}}, "structure": {"cell": {"a": 7.02, "b": 6.102, "c": 8.475, "beta": 100.33}, "sites": [["C", "2a", 0.1746, 0, 0.4322], ["C", "2a", 0.2104, 0.1317, 0.3072], ["C", "2a", 0.2127, 0.08, 0.5877], ["C", "2a", 0.2842, 0.3421, 0.3348], ["C", "2a", 0.2871, 0.2912, 0.6185], ["C", "2a", 0.323, 0.4209, 0.4913], ["H", "2a", 0.0404, 0.9575, 0.1258], ["H", "2a", 0.117, 0.8363, 0.4077], ["H", "2a", 0.1726, 0.1608, 0.0572], ["H", "2a", 0.1853, 0.9765, 0.6851], ["H", "2a", 0.2835, 0.9297, 0.131], ["H", "2a", 0.3146, 0.442, 0.2362], ["H", "2a", 0.3819, 0.5843, 0.5146], ["H", "2a", 0.4088, 0.7031, 0.9196], ["P", "2a", 0.3374, 0.3801, 0.8236], ["O", "2a", 0.1672, 0.3215, 0.9029], ["O", "2a", 0.3593, 0.6361, 0.8102], ["O", "2a", 0.4714, 0.7795, 0.0955], ["N", "2a", 0.1736, 0.0412, 0.1465]], "relaxed_in": "r²SCAN+rVV10", "starting_structure": "a measured one from the Crystallography Open Database"}, "ground_state": {"method": "r²SCAN+rVV10", "program": "our DFT code", "energy_above_hull_meV_per_atom": 132, "magnetic_order": "none"}, "run_times": {"this_property": ["Our DFT code, r²SCAN+rVV10 single point with density of states (38 atoms, 48 k-points, 504-point k-mesh for the density of states): 72 s on 16 vCPUs (AMD EPYC)."]}}